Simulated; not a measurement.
{"formula": "CaP2O6", "space_group": "Cc", "property": "elastic stiffness", "method": {"name": "r²SCAN, from the stresses under strains of about 1% with the atoms relaxed, at 0 K", "program": "dft", "known_error": "In our tests of r²SCAN on semiconductors and insulators without moments, the bulk modulus was typically 6% from the measured one (167 crystals), and the shear modulus 4%, mostly too high (57)."}, "notes": ["The constants are the independent ones, in Voigt's notation, with x along a and y in the plane of a and b.", "The first three moduli are a polycrystal's, as Hill's means of Reuss's and Voigt's bounds, and they give the sound speeds and the Debye temperature. The hydrostatic bulk modulus is a single crystal's, in the limit of zero pressure. The minimum conductivity is Cahill's estimate of what vibrations alone would carry in the same solid fully disordered, at high temperature, and isn't the crystal's.", "An elastically stable crystal can still have unstable vibrations.", "The remaining notes are on the crystal's structure and ground state.", "A real form can lie above another if it is made at high pressure or temperature. DFT can also misrank two forms, as r²SCAN puts rutile above anatase, and hcp Co above bcc.", "The gap in r²SCAN is typically 20 to 30% too narrow, by our tests."], "values": {"bulk_modulus_GPa": 62.3, "shear_modulus_GPa": 31.0, "young_modulus_GPa": 79.7, "poisson_ratio": 0.29, "elastically_stable": true, "elastic_constants_GPa": {"C11": 92.2, "C12": 48.2, "C13": 51.7, "C22": 90.0, "C23": 39.3, "C33": 107, "C44": 41.0, "C55": 45.9, "C66": 40.3, "C15": 16.5, "C25": -12.3, "C35": 20.3, "C46": -18.0}, "density_g_per_cm3": 2.85, "hydrostatic_bulk_modulus_GPa": 61.6, "bulk_modulus_bounds_GPa": [61.6, 63.1], "shear_modulus_bounds_GPa": [26.5, 35.4], "universal_anisotropy_index": 1.7, "bulk_over_shear_modulus": 2.01, "young_moduli_along_x_y_z_GPa": [50.4, 50.5, 69.6], "linear_compressibilities_along_x_y_z_per_TPa": [5.6, 5.47, 5.16], "longitudinal_sound_speed_km_per_s": 6.03, "transverse_sound_speed_km_per_s": 3.3, "mean_sound_speed_km_per_s": 3.68, "debye_temperature_K": 468, "minimum_lattice_thermal_conductivity_W_per_m_K": 1.3}, "measured": ["Measured on CaP2O6 (amorphous): Young's modulus 55.3 GPa (293 K).", "Measured on Ca(PO3)2 (phase not stated): density 2.82 g/cm³ (298 K).", "Measured on Ca(PO3)2 (tetragonal): density 2.82 g/cm³."], "structure": {"cell": {"a": 13.694, "b": 20.015, "c": 6.757, "beta": 94.62}, "sites": [["Ca", "4a", 0, 0.0526, 0], ["Ca", "4a", -0.0005, 0.432, 0.508], ["Ca", "4a", 0.2429, 0.3096, 0.5157], ["Ca", "4a", 0.2569, 0.1919, 0.9923], ["P", "4a", 0.0733, 0.2939, 0.1738], ["P", "4a", 0.0854, 0.1681, 0.6642], ["P", "4a", 0.1696, 0.0703, 0.3736], ["P", "4a", 0.1854, 0.4452, 0.8353], ["P", "4a", 0.3173, 0.445, 0.1964], ["P", "4a", 0.3497, 0.0674, 0.6288], ["P", "4a", 0.4196, 0.1774, 0.3646], ["P", "4a", 0.4368, 0.3131, 0.8367], ["O", "4a", 0.0163, 0.2299, 0.2362], ["O", "4a", 0.0295, 0.3059, 0.951], ["O", "4a", 0.0558, 0.3516, 0.3047], ["O", "4a", 0.0768, 0.146, 0.873], ["O", "4a", 0.1029, 0.0159, 0.2922], ["O", "4a", 0.109, 0.4895, 0.9065], ["O", "4a", 0.1126, 0.1048, 0.5414], ["O", "4a", 0.1565, 0.2236, 0.6451], ["O", "4a", 0.1522, 0.3902, 0.6963], ["O", "4a", 0.1785, 0.2745, 0.1696], ["O", "4a", 0.2069, 0.1196, 0.2351], ["O", "4a", 0.2505, 0.4124, 0.0183], ["O", "4a", 0.2586, 0.0347, 0.502], ["O", "4a", 0.2658, 0.4856, 0.7288], ["O", "4a", 0.3183, 0.1124, 0.7867], ["O", "4a", 0.3172, 0.4007, 0.3732], ["O", "4a", 0.3396, 0.2787, 0.8297], ["O", "4a", 0.3515, 0.2301, 0.4209], ["O", "4a", 0.4037, 0.1073, 0.4674], ["O", "4a", 0.4174, 0.0121, 0.6981], ["O", "4a", 0.4175, 0.4629, 0.1406], ["O", "4a", 0.4217, 0.1623, 0.1483], ["O", "4a", 0.4393, 0.3802, 0.745], ["O", "4a", 0.4789, 0.3134, 0.0656]], "relaxed_in": "r²SCAN", "starting_structure": "a measured one from the Crystallography Open Database"}, "ground_state": {"method": "r²SCAN", "program": "dft", "energy_above_hull_meV_per_atom": 18, "magnetic_order": "none"}, "notes_on_the_results": {"notes": ["The remaining notes are on the crystal's structure and ground state.", "The crystal lies 18 meV per atom above another structure of this formula, a measured one (COD 4000621) in space group Cc too but with its atoms arranged differently."]}, "run_times": {"this_property": ["r²SCAN relaxation in a fixed cell for the elastic constants, 9 runs (72 atoms, 24 k-points): from 94 s (4 steps) to 5.3 min (8 steps) on 16 vCPUs (Intel Xeon), summing to 27 min."]}}